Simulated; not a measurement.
{"formula": "PbCN2", "space_group": "Pnma", "property": "Seebeck coefficient against doping and temperature", "of": {"carriers": "holes"}, "method": {"name": "Boltzmann equation at a constant relaxation time, on r²SCAN's bands with spin–orbit coupling and without rVV10", "program": "The DFT code and BoltzTraP2 26.3.1", "known_error": "In our only tests with gaps over 1 eV in r²SCAN, on three oxides and TiCoSb, whose gaps reach 2.2 eV, it fell short of all 14 measured coefficients, typically by a third. Our checks add no k-points between the lines that a note describes, so a value can occasionally be off by several times what they show, above all where many bands cross near an edge, as in a supercell."}, "notes": ["Each mass is that of one parabolic band with as many holes and the same conductivity or Seebeck coefficient.", "The values without an axis are for grains of all orientations side by side.", "While one sign of carrier conducts, the coefficient depends on how the relaxation time changes with energy, and not on its length. The second set of values has scattering in proportion to the density of states, which in doped crystals missed measurements by more, nearly always falling short, and sometimes had the wrong sign.", "Doping only moves the Fermi level in the static crystal's bands, which is crude at 10²¹ per cm³. Phonon drag and polarons are left out, and whether the crystal can be so doped or so heated isn't calculated.", "The remaining notes are on the crystal's structure and ground state.", "With spin–orbit coupling a gap in r²SCAN+rVV10 is usually too narrow, so it needn't be nearer the real one than the gap without."], "caution": "Some of these results are doubtful; see the notes after them.", "values": {"net_doping_per_cm3": [1e+18, 1e+19, 1e+20, 1e+21], "seebeck_coefficient_microvolt_per_K": {"300 K": [678, 479, 282, 101], "600 K": [752, 553, 356, 165], "900 K": [794, 596, 398, 203]}, "seebeck_coefficient_with_scattering_by_density_of_states_microvolt_per_K": {"300 K": [653, 455, 257, 76], "600 K": [723, 524, 327, 138], "900 K": [770, 571, 374, 183]}, "seebeck_coefficient_by_axis_microvolt_per_K": {"a": {"300 K": [676, 478, 280, 100], "600 K": [752, 554, 356, 167], "900 K": [797, 598, 400, 207]}, "b": {"300 K": [667, 469, 271, 88], "600 K": [734, 536, 338, 146], "900 K": [775, 577, 379, 185]}, "c": {"300 K": [708, 509, 311, 122], "600 K": [772, 574, 375, 178], "900 K": [801, 602, 404, 204]}}, "conductivity_over_relaxation_time_1e18_per_ohm_m_s": {"300 K": [0.03, 0.3, 3.0, 27], "600 K": [0.026, 0.26, 2.6, 24], "900 K": [0.024, 0.24, 2.4, 22]}, "conductivity_over_relaxation_time_by_axis_1e18_per_ohm_m_s": {"a": {"300 K": [0.064, 0.64, 6.3, 56], "600 K": [0.055, 0.55, 5.5, 51], "900 K": [0.05, 0.5, 5.0, 47]}, "b": {"300 K": [0.017, 0.17, 1.7, 14], "600 K": [0.013, 0.13, 1.3, 11], "900 K": [0.011, 0.11, 1.1, 9.8]}, "c": {"300 K": [0.0096, 0.097, 0.98, 11], "600 K": [0.01, 0.1, 1.0, 11], "900 K": [0.01, 0.1, 1.0, 9.8]}}, "undoped_seebeck_coefficient_microvolt_per_K": {"900 K": -237}, "undoped_seebeck_coefficient_with_scattering_by_density_of_states_microvolt_per_K": {"900 K": -920}, "undoped_seebeck_coefficient_by_axis_microvolt_per_K": {"a": {"900 K": 105}, "b": {"900 K": -548}, "c": {"900 K": -634}}, "undoped_conductivity_over_relaxation_time_1e18_per_ohm_m_s": {"900 K": 0.00016}, "undoped_conductivity_over_relaxation_time_by_axis_1e18_per_ohm_m_s": {"a": {"900 K": 0.00024}, "b": {"900 K": 0.00011}, "c": {"900 K": 0.00012}}, "undoped_carriers_of_each_sign_per_cm3": {"900 K": 2400000000000000.0}, "fermi_level_below_the_valence_band_top_eV": {"300 K": [-0.15, -0.09, -0.03, 0.07], "600 K": [-0.34, -0.22, -0.1, 0.04], "900 K": [-0.56, -0.38, -0.2, 0.0]}, "conductivity_mass_in_electron_masses": {"300 K": [0.93, 0.94, 0.94, 1.0], "600 K": [1.1, 1.1, 1.1, 1.2], "900 K": [1.2, 1.2, 1.2, 1.3]}, "seebeck_mass_in_electron_masses": {"300 K": [4.2, 4.2, 4.1, 3.7], "600 K": [3.7, 3.7, 3.7, 3.5], "900 K": [3.4, 3.4, 3.4, 3.3]}, "highest_power_factor_over_relaxation_time_1e10_W_per_m_K2_s": {"300 K": 33, "600 K": 66, "900 K": 92}, "doping_at_that_power_factor_per_cm3": {"300 K": 4e+20, "600 K": 1e+21, "900 K": 1e+21}, "seebeck_coefficient_at_that_power_factor_microvolt_per_K": {"300 K": 165, "600 K": 165, "900 K": 203}, "gap_of_these_bands_eV": 1.88}, "structure": {"cell": {"a": 5.535, "b": 3.83, "c": 11.714}, "sites": [["Pb", "4c", 0.1097, 0.25, 0.1378], ["C", "4c", 0.3814, 0.25, 0.9005], ["N", "4c", 0.0812, 0.25, 0.6425], ["N", "4c", 0.1723, 0.25, 0.9392]], "relaxed_in": "r²SCAN+rVV10", "starting_structure": "a calculated one from the Materials Project"}, "ground_state": {"method": "r²SCAN+rVV10", "program": "dft", "energy_above_hull_meV_per_atom": 53, "magnetic_order": "none"}, "notes_on_the_results": {"notes": ["The bands have a gap of 1.88 eV, against a gap of 2.03 eV without spin–orbit coupling.", "Within 0.3 eV of their top, the valence bands have maxima at a point near k = (0.5, 0.38, 0.5) (2 valleys, shared by 2 bands) and at a point near k = (0.22, 0, 0) (2 valleys). Here k is in the reciprocal axes of the conventional cell. Valleys with a barrier of under 15 meV between them count as one. Where two bands cross, the interpolation can make the crossing look like a valley.", "The sums count the calculated bands' states within 1.2 eV of the band edges, with BoltzTraP2's limit on the Fermi function's argument (fd._FD_XMAX) set to 60. For the second set, our script finds the mean squared velocity at each energy in bins of 0.005 meV, on up to eight randomly shifted k-meshes.", "BoltzTraP2 interpolated the bands from 1,517 k-points that symmetry leaves distinct, and misses further points near the edges by about 1 meV. The crystal's lattice planes lie up to 11.7 Å apart, so each k-point near a band edge was put on a line of 16 across the zone, at right angles to those planes. As a check, the sums were repeated with lines of half as many, and with a Fourier series that is smoother from one line to the next, each time with other random shifts. That changes the given tables of Seebeck coefficients and conductivities by 3% or less, with a coefficient's size taken as at least 86 μV/K and at most 500.", "The undoped values hang on the gap, and the coefficient above all on the assumption that electrons and holes have the same relaxation time. At 900 K they hold only for a perfect crystal, since a real one's defects can outnumber so few carriers. At 300 and 600 K so few carriers cross the gap that they aren't given.", "The highest power factor is sought among the dopings of 10¹⁷ to 10²¹ per cm³ that give the coefficient the carriers' own sign, and leave the Fermi level within 0.5 eV of the gap. At 600 and 900 K it is still rising at one of those limits.", "The remaining notes are on the crystal's structure and ground state.", "Spin–orbit coupling narrows the gap in r²SCAN+rVV10 little, if at all. In our tests on such compounds of Pb, Bi or Po, that gap was typically 20 to 30% narrower than HSE06's, which may itself be too wide."]}, "run_times": {"this_property": ["r²SCAN single point, 2 runs (16 atoms): 8 s (32 k-points) and 17 s (160 k-points) on 4 vCPUs (AMD EPYC).", "r²SCAN single point with band energies (16 atoms, 32 k-points, bands at 82 k-points): 7 s on 16 vCPUs (AMD EPYC).", "r²SCAN single point with band energies, 3 runs (16 atoms, 32 k-points): from 8 s (bands at 5 k-points) to 12 s (bands at 38 k-points) on 4 vCPUs (AMD EPYC), summing to 30 s.", "r²SCAN+SOC single point with band energies, 4 runs (16 atoms, 32 k-points): from 16 s (bands at 42 k-points) to 56 s (bands at 245 k-points) on 16 vCPUs, summing to 2.3 min.", "r²SCAN+SOC single point with band energies, 5 runs (16 atoms, 32 k-points, bands at 204 k-points): 38 s to 2.0 min each on 16 vCPUs (Intel Xeon), summing to 6.7 min.", "BoltzTraP2, band interpolation and Boltzmann transport, 3 runs (16 atoms, 12 bands): from 42 s to 69 s (both of those: 1,517 irreducible k-points) on 4 vCPUs (AMD EPYC), summing to 2.8 min.", "BoltzTraP2, band interpolation and search for valleys (16 atoms, 12 bands, 503 irreducible k-points): 16 s on 4 vCPUs (AMD EPYC).", "Together these used 2.7 vCPU-hours."]}}